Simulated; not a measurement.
{"formula": "ScZrFe", "space_group": "C2/m", "property": "orbital make-up of the electronic states", "method": {"name": "r²SCAN, with Löwdin's projections of the states", "program": "our DFT code", "known_error": "In our tests on 61 crystals, our DFT code and VASP agreed within 0.05 eV on a centre and 1 point on a share nine times in ten, but another choice of orbitals often changes a share by 10 to 60% of itself, and typically moves a centre by 0.1 eV, or by 0.3 for an early metal's d and 0.7 for a metal's p."}, "notes": ["Our DFT code projects the states on free atoms' orbitals, made orthogonal by Löwdin's method, and our own script averages over energy, so counts and shares are approximate.", "A shell's centre is the mean energy of the middle 80% of its filled states, over all its element's atoms, and its marks are the means around their 10% and 90% points. Its count includes its share of the bonds, so a formally empty shell has one too.", "Energies are from the Fermi level, and states are counted down to −12 eV, or −17 for Sc 3d and Zr 4d. A shell may have gaps between its marks, so its centre is a mean and needn't be a level. Weight in a distant band can pull a mark far out, and the centre too.", "Densities of states are of both spins, and are converged to about 5%, except beside narrow peaks and in dips. Those at the Fermi level are averaged over about 0.1 eV, so beside a steep edge they take in its tail.", "The rest of the states lies in shells that aren't named, such as most elements' outer s, or in no orbital, as between the atoms. Most metals' empty p shells aren't projected on, so their neighbours' counts and shares take in part of that weight.", "The d shell of Sc is wide enough to take in part of the neighbours' states, so its weight in the filled states and at the Fermi level can be too high.", "The remaining notes are on the crystal's structure and ground state.", "r²SCAN puts the magnetic metals Cr, Fe and Co too low in energy beside many of their compounds, so one that has been made can seem unstable, most of all where that element is among its competing phases.", "r²SCAN can give a metal moments that are too large, or that the real one lacks, and can choose the wrong order."], "values": {"filled_shells": {"Sc 3d": {"electrons_per_atom": 1.8, "centre_eV": -1.22, "lower_mark_eV": -2.9, "upper_mark_eV": -0.2}, "Zr 4d": {"electrons_per_atom": 3.2, "centre_eV": -1.63, "lower_mark_eV": -3.5, "upper_mark_eV": -0.3}, "Fe 3d": {"electrons_per_atom": 6.8, "centre_eV": -2.33, "lower_mark_eV": -3.7, "upper_mark_eV": -0.8}}, "states_at_the_fermi_level_per_eV_per_atom": 0.82, "mean_states_per_eV_per_atom_in_ranges_from_the_fermi_level": {"−1.5 to 0 eV": 1.14, "−0.3 to 0 eV": 0.94, "0 to 0.3 eV": 0.83, "0 to 1.5 eV": 1.15}, "shares_at_the_fermi_level_percent": {"Zr 4d": 39, "Sc 3d": 26, "Fe 3d": 19, "the rest": 16}, "states_at_the_fermi_level_per_eV_per_atom_of_its_element": {"Sc 3d": 0.65, "Zr 4d": 0.94, "Fe 3d": 0.47}}, "structure": {"cell": {"a": 11.26, "b": 3.381, "c": 7.627, "beta": 125.08}, "sites": [["Sc", "4i", 0.1631, 0, 0.0743], ["Zr", "4i", 0.4055, 0, 0.6217], ["Fe", "4i", 0.1109, 0, 0.6652]], "relaxed_in": "r²SCAN", "starting_structure": "a calculated one from the Alexandria database"}, "ground_state": {"method": "r²SCAN", "program": "our DFT code", "energy_above_hull_meV_per_atom": 134, "magnetic_order": "antiferromagnetic"}, "notes_on_the_results": {"notes": ["Within 1.5 eV of the Fermi level the density of states, per eV and atom and averaged over about 0.1 eV, is highest (1.66) at −1.00 eV. Within 1.5 eV of the Fermi level it is lowest (0.78) at +0.10 eV."]}, "run_times": {"this_property": ["Our DFT code, r²SCAN single point with density of states (12 atoms, 363 k-points, 2,400-point k-mesh for the density of states, spin-polarised): 6.9 min on 16 vCPUs (Intel Xeon)."]}}